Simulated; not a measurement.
{"formula": "Ba2CuNpS5", "space_group": "Cmc2_1", "property": "refractive index and optical absorption", "method": {"name": "r²SCAN+rVV10 by independent particles, moved to HSE06's gap, without excitons, local fields, phonons or spin–orbit coupling", "program": "dft", "known_error": "We have no test on magnets, and in our tests on 54 other crystals with direct gaps over 1.2 eV, it missed the refractive index measured below the gap by 3% on average."}, "notes": ["In a magnet one shift for all transitions is crude, and those within an ion's own shell, which colour many such crystals, are missing. With Np, spin–orbit coupling could lower the edge by anything from almost nothing to about 1.2 eV, and no value from this spectrum is corrected for that. If p, d or f levels of Np form a band edge, spin–orbit coupling mixes them, which can brighten a weak or forbidden transition, though not one that parity forbids. r²SCAN+rVV10 misplaces the f levels of Np, so the transitions from or to them are unreliable.", "Spin–orbit coupling, which is left out, splits a partly filled f shell, and may change the gap and this spectrum markedly.", "The onsets share the error of HSE06's gap. We have no test on such magnets, and in our tests on four magnetic dioxides of actinides HSE06 missed the measured gap by 0.3 eV on average.", "The remaining notes are on the crystal's structure and ground state.", "A partly filled 5f shell has several states in r²SCAN, and a calculation can end in one that is up to 0.1 eV per atom above the lowest, with another gap and another ranking of the magnetic orders.", "The ground state's moments on neptunium are the spins alone, without the orbital moments that spin–orbit coupling brings. The real moments on neptunium, and their order, may be quite different, or they may vanish.", "r²SCAN puts the filled 5f levels of neptunium too high and the empty ones too low, so the real gap may be much wider than r²SCAN's.", "r²SCAN+rVV10 can choose the wrong magnetic order, or give one to a crystal that really has none."], "caution": "Some of these results are doubtful; see the notes after them.", "structure": {"cell": {"a": 4.088, "b": 17.427, "c": 12.789}, "sites": [["Ba", "4a", 0, 0.1164, 0], ["Ba", "4a", 0, 0.1202, 0.364], ["Cu", "4a", 0, 0.4365, 0.2702], ["Np", "4a", 0, 0.1936, 0.6751], ["S", "4a", 0, 0.0469, 0.6832], ["S", "4a", 0, 0.3022, 0.0365], ["S", "4a", 0, 0.3065, 0.3164], ["S", "4a", 0, 0.341, 0.681], ["S", "4a", 0, 0.5001, 0.4235]], "relaxed_in": "r²SCAN+rVV10", "starting_structure": "a calculated one from the Alexandria database"}, "values": {"refractive_index_at_long_wavelengths": 3.07, "electronic_permittivity": 9.41, "refractive_index_at_589_nm": 2.35, "refractive_index_at_589_nm_by_polarisation": {"along a": 2.52, "along b": 2.33, "along c": 2.22}, "birefringence_at_long_wavelengths": 0.381, "birefringence_at_589_nm": 0.298, "abbe_number": null, "onset_of_direct_absorption_at_1_per_μm_eV": 0.8, "onset_above_band_gap_eV": 0.18, "onset_of_direct_absorption_at_10_per_μm_eV": 0.91, "direct_absorption_at_589_nm_per_μm": 8.2, "efficiency_of_an_ideal_solar_cell_0.5_μm_thick_by_direct_absorption_percent": 17.3}, "ground_state": {"method": "r²SCAN+rVV10", "program": "dft", "energy_above_hull_meV_per_atom": 56, "magnetic_order": "antiferromagnetic"}, "notes_on_the_results": {"notes": ["Every transition is moved up by 0.18 eV, which makes the least direct gap 0.80 eV, as in HSE06. The band gap in HSE06 is 0.62 eV, and without phonons nothing is absorbed between the two.", "The transition across r²SCAN+rVV10's least direct gap is weak: its Kane energy 2|p|²/m is 0.08 eV, as a mean over polarisations (0.20 along a, 0.00 along b and 0.02 along c). No transition at that point up to 3.0 eV higher has a mean Kane energy of 1 eV.", "Up to 8 eV, the mean ε₂, smoothed by 0.1 eV, has peaks of 7.8 at 1.0 eV, 3.5 at 2.8 eV and 4.8 at 4.4 eV.", "Light of 589 nm lies above the direct gap, so the index there is the real part of a complex one, which we haven't tested and which can change fast with the wavelength. The mean index rises by 0.0017 from 656 to 486 nm, for an Abbe number of 795.8, which doesn't count, since the crystal absorbs at or near those wavelengths.", "Sunlight (AM1.5G) offers 61.5 mA/cm² above the band gap of 0.62 eV, of which a film 500 nm thick on a mirror, with no reflection at its front, absorbs 54.4 by direct transitions. With only the radiative loss of a perfect absorber with that gap, a film's efficiency would be 17.3%.", "The remaining notes are on the crystal's structure and ground state.", "The ground state's band edges weren't searched for again with spin–orbit coupling, so its gap with that may be too wide."]}, "run_times": {"this_property": ["HSE06 single point with band energies, 2 runs (36 atoms, 10 k-points, bands at 10 k-points, spin-polarised): 61 to 97 min each on 32 vCPUs (Intel Xeon).", "PBEsol+U single point, 2 runs (36 atoms, 4 k-points, spin-polarised): 77 s to 12 min each on 4 vCPUs (Intel Xeon).", "PBEsol+U search for the lowest filling of the orbitals (36 atoms, 4 k-points, spin-polarised, light settings): 10 min on 4 vCPUs (Intel Xeon).", "r²SCAN+rVV10 single point with independent-particle optics, 2 runs (36 atoms, 60 k-points, spin-polarised): 8.1 min (1 k-point for the optics, 142 empty bands) and 71 min (253 empty bands, k·p interpolation between the k-points) on 16 vCPUs.", "Together these used 107 vCPU-hours."]}}